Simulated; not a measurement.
{"formula": "La3BeAlS7", "space_group": "P6_3", "property": "point defect", "of": {"defect": "S vacancy", "site": ["S", "6c", 0.1125, 0.5925, 0.2845]}, "method": {"name": "HSE06 supercell at one k-point, with the atoms held where r²SCAN left them after a search in PBEsol, and corrected for its size", "program": "VASP 6.6.1, with our DFT code for the band gap and the permittivities, and pydefect 0.10.1 for the correction", "known_error": "Seven anion vacancies' levels were 0.5 eV from measured ones on average."}, "notes": ["The remaining notes are on the crystal's structure and ground state.", "The gap in r²SCAN is typically 20 to 30% too narrow, by our tests."], "caution": "Some of these results are doubtful; see the notes after them.", "structure": {"cell": {"a": 10.198, "c": 5.989}, "sites": [["La", "6c", 0.1411, 0.3916, 0], ["Be", "2b", "1/3", "2/3", 0.4126], ["Al", "2a", 0, 0, 0.2956], ["S", "2b", "1/3", "2/3", 0.7633], ["S", "6c", 0.0785, 0.2153, 0.5527], ["S", "6c", 0.1125, 0.5925, 0.2845]], "relaxed_in": "r²SCAN", "starting_structure": "a calculated one from the Materials Project"}, "values": {"host_band_gap_eV": 3.01, "stable_charges": [2, 1, 0], "further_charges_may_be_stable": true, "transition_levels": [{"charges": "+2/+1", "above_valence_band_eV": 2.32, "below_conduction_band_eV": 0.68}, {"charges": "+1/0", "above_valence_band_eV": 2.7, "below_conduction_band_eV": 0.3}]}, "ground_state": {"method": "r²SCAN", "program": "our DFT code", "energy_above_hull_meV_per_atom": 66, "magnetic_order": "none"}, "notes_on_the_results": {"notes": ["Charges from +2 to 0 were calculated, in a supercell of 48 atoms whose images lie 10.2 Å apart. There, at one mean-value k-point, away from Γ, VASP relaxed seven defect structures with PBEsol, and then, with r²SCAN, the best at each charge that the defect held. A relaxation stops, often at its first step in the second functional, once it is predicted to gain under 4 meV more in the first or 8 meV in the second, and that gain is counted. One that runs out of steps may have up to 50 meV left. The size correction (after Kumagai and Oba) uses a static permittivity of 16.6 to 19.7 by axis. Of three sites it is on the one that is lowest at a charge of +2, by 0.58 and 0.85 eV in PBEsol. Its other charges were started only there, and on another site its levels may differ.", "VASP then ran HSE06 on four of the defect's structures and on the perfect cell, with the atoms held. Those are the states that were stable in r²SCAN or might become so, and the hybrid hasn't tested any other charge. The valence-band top is the perfect cell's highest level, moved by r²SCAN's step from its k-point to the true top, and the gap of 3.0 eV is HSE06's by our DFT code.", "As the Fermi level rises through the gap, the defect's charge seems to go from +2 to +1, then 0. (+2/+1) lies 2.32 eV above the valence-band top and 0.68 eV below the conduction-band bottom. (+1/0) lies 2.70 eV above the valence-band top and 0.30 eV below the conduction-band bottom. No negative state was found to be stable in the gap.", "Counting from the valence-band top, the study from r²SCAN's energies, in the same gap, has (+2/+1) at 2.25 eV; (+1/0) at 2.71 eV.", "At a charge of +2, its nearest Be (at first 2.13 Å away) moves about 0.6 Å outwards. At a charge of +1, with one unpaired electron and 61% of the atoms' spin on two La, its nearest Be (at first 2.13 Å away) moves about 0.4 Å outwards. At a charge of 0, its nearest Be (at first 2.13 Å away) moves about 0.05 Å inwards.", "Much of the conduction-band bottom lies on La, whose 4f levels r²SCAN misplaces, so the defect's levels are less sure than usual. No run was made at a negative charge, since the search stops where PBEsol shows no level of the defect's own for more electrons, so such a state isn't ruled out.", "The study in r²SCAN has these doubts, which the hybrid hasn't tested. A separate search, for the crystal's doping limits, found this defect lower, with a formation energy at the valence-band top of 4.27 eV at a charge of −1 and 6.57 eV at −2, though perhaps on another site. So a stable charge or a level may be missing or wrong here.", "HSE06 often makes so wide a gap too narrow, by a few tenths of an eV or, in the widest, by over 2 eV, so levels may lie further from one edge or both than is given, and one just inside the true gap may be missed.", "The remaining notes are on the crystal's structure and ground state.", "The crystal lies 66 meV per atom above another structure of this formula, one from the Materials Project in space group P6_3 too but with its atoms arranged differently."]}, "run_times": {"this_property": ["Our DFT code, r²SCAN single point (24 atoms, 36 k-points): 31 s on 4 vCPUs (Intel Xeon).", "Our DFT code, HSE06 single point with band energies (24 atoms, 36 k-points, bands at 2 k-points): 1.7 min on 32 vCPUs (AMD EPYC).", "Our DFT code, r²SCAN single point with band energies (24 atoms, 45 k-points, bands at 4 k-points): 39 s on 4 vCPUs (Intel Xeon).", "Our DFT code, r²SCAN DFPT Γ-point phonons, permittivity and Born charges with their ground state (24 atoms, 45 k-points, further k-points of its own for the field's response): 2.8 min on 16 vCPUs (Intel Xeon).", "pydefect, finite-size charge corrections, 18 runs: 2 to 3 s each on 4 vCPUs, summing to 41 s.", "Its runs, timed or not, include those on the perfect crystal, and the semilocal search for the defect's structures."]}}